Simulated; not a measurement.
{"formula": "La6Ir2AuTe3", "space_group": "C2/m", "property": "Bader charges", "method": {"name": "r²SCAN+rVV10, with Bader's analysis of the density", "program": "our DFT code", "known_error": "In our tests on over 100 crystals, our DFT code's and VASP's mean charges of an element differed by 0.01 e in the median, and by about 0.3 e at most, in perchlorates, where our DFT code's match a calculation with all the electrons."}, "notes": ["A Bader charge is not an oxidation state: in a salt it's usually smaller, and in an alloy it also counts how the atoms share the space.", "Our own script averages the atoms' charges, and gives any maximum of the density on a bond between two like atoms of a non-metal or metalloid to those atoms.", "Electrons between the atoms, as in an electride, count as an atom's unless the density has a maximum there.", "The values leave out spin–orbit coupling."], "structure": {"cell": {"a": 7.458, "b": 12.919, "c": 8.063, "beta": 108.01}, "sites": [["La", "4i", 0.2837, 0, 0.7898], ["La", "8j", 0.2481, 0.1772, 0.2152], ["Ir", "4g", 0, 0.3325, 0], ["Au", "2a", 0, 0, 0], ["Te", "2d", 0, 0.5, 0.5], ["Te", "4h", 0, 0.1602, 0.5]], "relaxed_in": "r²SCAN+rVV10", "starting_structure": "a calculated one from the Alexandria database"}, "values": {"mean_charges_e": {"La": 1.53, "Ir": -1.96, "Au": -1.4, "Te": -1.28}, "mean_basin_volumes_Å3": {"La": 23.3, "Ir": 34.0, "Au": 35.3, "Te": 42.1}}, "ground_state": {"method": "r²SCAN+rVV10", "program": "our DFT code", "energy_above_hull_meV_per_atom": 38, "magnetic_order": "none"}, "run_times": {"this_property": ["Our DFT code, r²SCAN+rVV10 single point with Bader charges (12 atoms, 240 k-points): 31 s on 16 vCPUs (AMD EPYC)."]}}